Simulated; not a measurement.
{"formula": "K2ZnGe2O6", "space_group": "C222_1", "property": "band gap", "method": {"name": "HSE06, without phonons or spin–orbit coupling, but for the values that name the coupling", "program": "dft"}, "values": {"band_gap_eV": 4.8, "gap_type": "direct", "valence_top_at": "Γ", "conduction_bottom_at": "Γ", "least_direct_gap_eV": 4.8, "band_gap_with_spin_orbit_eV": 4.8}, "structure": {"cell": {"a": 6.376, "b": 9.806, "c": 10.825}, "sites": [["K", "8c", 0.111, 0.1739, 0.0764], ["Zn", "4b", 0, 0.7989, 0.25], ["Ge", "8c", 0.1596, 0.4907, 0.8606], ["O", "4a", 0.5057, 0, 0], ["O", "4b", 0, 0.426, 0.25], ["O", "8c", 0.1199, 0.0918, 0.6178], ["O", "8c", 0.2121, 0.3232, 0.8224]], "relaxed_in": "r²SCAN", "starting_structure": "a calculated one from the Materials Project"}, "ground_state": {"method": "r²SCAN", "program": "dft", "energy_above_hull_meV_per_atom": 0, "band_gap_eV": 3.6, "magnetic_order": "none"}, "notes_on_the_results": {"notes": ["Spin–orbit coupling doesn't change the gap in r²SCAN on this structure, and so is taken not to change HSE06's."], "on_the_method": {"known_error": "In our tests on crystals other than halides to which it gave 4 to 6 eV, HSE06 missed 14 measured band gaps by 0.4 eV on average, nearly always too narrow, and 28 edges of absorption by as much, either way."}}, "run_times": {"this_property": ["HSE06 single point with band energies (22 atoms, 18 k-points, bands at 4 k-points): 40 s on 16 vCPUs (AMD EPYC).", "r²SCAN+SOC single point with band energies (22 atoms, 32 k-points, with a search for the band edges over many further k-points): 98 s on 16 vCPUs (AMD EPYC).", "Together these used 37 vCPU-minutes.", "Of these, the runs added for a study of the band edges with spin–orbit coupling (methods run: r²SCAN+SOC) used 26 vCPU-minutes.", "A calculation may also rest on runs that weren't added for it."]}}